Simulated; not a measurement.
{"formula": "BaCuSeF", "space_group": "P4/nmm", "property": "relaxed structure and ground state", "method": {"name": "revPBE+D3", "program": "dft", "in_general": "The crystal is relaxed with density functional theory in a plane-wave PAW code, using revPBE+D3, with spin. That is revPBE, a GGA functional, with the D3(BJ) correction for dispersion forces. DFT starts from a learned potential's guess (PET-MAD or PET-OMat) where that lies near the starting structure, and from the starting structure too where the guess goes far. A few collinear magnetic orders are tried wherever a moment survives, and the relaxation keeps the starting symmetry unless such an order lowers it. All this is at 0 K, for perfectly ordered crystals, without zero-point energy, spin–orbit coupling or a Hubbard U."}, "values": {"volume_Å3_per_atom": 19.92, "density_g_per_cm3": 6.23, "formation_energy_eV_per_atom": -1.996, "band_gap_eV": 1.48, "least_direct_gap_eV": 1.48, "magnetic_order": "none"}, "structure": {"origin_choice": 2, "cell": {"a": 4.18, "c": 9.123}, "sites": [["Ba", "2c", 0.25, 0.25, 0.3255], ["Cu", "2a", 0.75, 0.25, 0], ["Se", "2c", 0.25, 0.25, 0.846], ["F", "2b", 0.75, 0.25, 0.5]], "relaxed_in": "revPBE+D3", "starting_structure": "a calculated one from the Materials Project", "before_relaxation": {"space_group": "P4/nmm", "origin_choice": 2, "cell": {"a": 4.264, "c": 9.247}, "sites": [["Ba", "2c", 0.25, 0.25, 0.3276], ["Cu", "2a", 0.75, 0.25, 0], ["Se", "2c", 0.25, 0.25, 0.8488], ["F", "2b", 0.75, 0.25, 0.5]]}}, "notes_on_the_results": {"notes": ["Relaxed BaCuSeF: space group P4/nmm, 8 atoms in the primitive cell, 19.92 Å³ per atom, 6.23 g/cm³", "Neighbours: Ba has 4 F at 2.63 Å and 4 Se at 3.34 Å [BaF₄Se₄ square antiprism]. Cu has 4 Se at 2.52 Å and 4 Cu at 2.96 Å [CuSe₄ tetrahedron]. Se has 4 Cu at 2.52 Å and 4 Ba at 3.34 Å. F has 4 Ba at 2.63 Å. The shortest Ba–Cu distance is 3.63 Å.", "Formation energy: −1.996 eV per atom, from bcc Ba (space group Im-3m), fcc Cu (space group Fm-3m), trigonal Se (space group P3_121) and F₂ molecules.", "Magnetism: no moments survive from a start with parallel spins.", "Band gap (revPBE+D3): 1.48 eV, direct, at Γ."]}, "run_times": {"this_calculation": ["revPBE+D3 single point, 2 runs (8 atoms): 6 s (256 k-points) and 8 s (64 k-points, spin-polarised) on 4 vCPUs (AMD EPYC).", "revPBE+D3 relaxation (8 atoms, 64 k-points, 6 steps): 10 s on 4 vCPUs (Intel Xeon).", "revPBE+D3 single point with band energies, 2 runs (8 atoms, 64 k-points): 4 s (bands at 3 k-points) and 6 s (bands at 58 k-points) on 4 vCPUs (AMD EPYC).", "s-dftd3, D3 dispersion energies at several volumes (8 atoms): 2 s on 4 vCPUs (AMD EPYC).", "Together these used 2.4 vCPU-minutes."]}}